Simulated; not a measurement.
{"film": "amorphous Ga–Zn oxide (Ga:Zn = 1:1)", "defect": "one H in an oxygen vacancy", "method": "Plane-wave PAW DFT in VASP 6.6.1, with the potentials In_d, Ga_d_GW, Zn, O and H, at 450 eV, in a periodic amorphous cell of about 72 metal atoms, made self-consistent at the one k-point (¼, ¼, ¼). Each run begins with a rough one in PBEsol, which in a charged cell gives a BRMIX warning, as it starts from neutral atoms. Every run is a single point at a structure that r²SCAN relaxed in our DFT code, in a cell that a learned potential had quenched. A defect's structure is a minimum from a search about one site. It needn't be the lowest there, nor its charge the stable one. The cell has one defect for about 100 O, and a uniform background cancels any charge. Its O are matched to the perfect film's by the least movement, which also names any vacant site, and a distance from the defect is from the nearest of that site and its H. r²SCAN and LAK are meta-GGAs, and HSE06 is a screened hybrid. A shift is a core electron's binding energy, as XPS sees it, less its element's mean in the perfect cell. An initial-state shift has no hole, and is that of the depth of r²SCAN's 1s level, for the metals too. A shift with the hole comes from the cost in total energy of taking an electron from one atom's O 1s, In 3d, Ga 2p or Zn 2p shell and out of the cell, while the valence electrons relax, without spin, and the atoms and the other core electrons are held. That cost less the 1s level's depth is set against its mean over eight O, or two atoms of that metal, drawn at random from the perfect cell, and the difference is added to the initial-state shift. A defect's cell is aligned with the perfect one on the levels of the half of the atoms that lie furthest from the defect. The atoms described are any hydroxyl's O, the nearest metal to any H on metal and, where electrons are trapped, the nearby metal or pair of metals whose spheres gain most s electrons in r²SCAN. Beside an H, those must also match the metals that hold the electrons in our DFT code. If that leaves no O or no metal, the most changed one is added, which is that within 4 Å whose 1s level the defect moves most, up or down. In, Ga and Zn count as bonded to O within 2.65, 2.35 and 2.5 Å, and to H within 2.45, 2.2 and 2.25, and H to O within 1.3.", "film's_making": "The film is modelled by 8 cubic, periodic and stoichiometric cells of 162 atoms, with no surface and no hydrogen of their own. A learned potential cooled each from a melt, at 10 K/ps from 1,900 to 700 K, at no pressure. r²SCAN relaxed the cells to zero pressure, though a cube keeps a shear stress of about 1 GPa, and aged them: it put a vacancy (neutral, and +2) or a proton at each O, or a hydride beside each metal atom, relaxed, undid that and relaxed again, and kept any form that was over 0.04 eV lower with no O–O or metal–metal bond. A wider search can still find lower ones. A sputtered or ALD film isn't made so, and its structure may differ.", "known_errors": "An initial-state shift can have the wrong sign beside a defect: in our first 450 or so defects, r²SCAN's hole added 0.4 to 1.0 eV at a hydroxyl, and took 0.3 to 1.0 eV from a metal with trapped electrons, 0.2 ± 0.1 from a hydride's metal and 0.1 ± 0.2 from an O beside a vacancy. Beside a charged defect that was alone, with no free carriers, the shifts would be roughly 0.2 eV higher for each positive charge and lower for each negative one, which can be 100% of them, and that isn't added. The few drawn atoms leave the zero of the shifts with a hole unsure by about 0.04 eV, or 8% of a shift of 0.5 eV. In five defects' cells, a cutoff of 600 eV or four k-points moved r²SCAN's shifts by at most 0.01 eV, or 2% of their mean size. Between gases, such shifts were within about 5% of those of PySCF with all electrons, though each metal had only two or three gases. No larger cell was tried, and no second code has repeated a film.", "lab_check": "Against hydroxyls' measured O 1s shifts in eight crystalline hydroxides and oxyhydroxides, r²SCAN's were 14% (0.16 eV) off on average, mostly too small, which passes our bar of 25%. LAK's and HSE06's were 12% off. In amorphous InGaZnO₄, ZnGa₂O₄ and ZnAl₂O₄, seven separations of O 1s from a metal's line, less the same in that metal's own oxide, were 92% (0.23 eV) off in r²SCAN, which misses that bar, though the sources themselves scatter by 0.1 to 0.3 eV. The shifts of metal–metal bonds in GaSe and InSe had the right sign and were 33% too small, but are too few for a test. No shift at a vacancy or a hydride was checked.", "series": "XPS shifts: single H atoms in oxygen vacancies in amorphous Ga–Zn oxide (Ga:Zn = 1:1)", "cell": {"name": "cell 1, site 151", "atoms_with_no_defect": "Ga36 Zn36 O90", "side_Å": 12.61, "film's_density_g/cm³": 5.17}, "charge": "−1", "hydrogen_is": "H on metal", "metals_about_the_vacant_site_in_the_perfect_film": "Ga2Zn2", "atoms_within_4_Å_of_the_defect_or_described_below,_by_their_numbers_in_this_cell,_xyz_in_Å": "the vacant site: 1.34 0.67 -1.09; H 161: 0.00 0.00 0.00; Ga 15: 1.10 -0.74 -1.51; Ga 29: 0.50 1.79 -1.86; Zn 45: 0.23 1.36 0.90; Zn 56: 2.93 1.20 -1.98; O 132: 2.23 -1.53 -0.24; O 77: 0.01 2.80 -0.42; O 119: -0.42 -1.76 -1.99; O 151: 1.34 -0.74 2.29; O 130: 2.30 1.74 1.34; O 134: -2.83 0.40 0.11; O 145: 1.68 2.80 -3.00; O 107: -1.04 1.14 -2.63; Zn 59: 2.90 -0.27 1.17; O 157: -0.57 1.33 2.67; O 113: 1.83 -1.68 -3.05; Zn 50: -0.05 -2.04 2.39; Ga 27: -2.56 0.60 -1.74; O 106: 4.13 2.24 -0.99; O 76: 3.89 0.21 -3.32; Zn 41: -3.23 -1.30 0.91; Zn 36: 3.47 3.21 0.46; O 125: -1.98 -2.14 2.28; Ga 24: 0.74 0.31 3.65; Ga 31: 1.94 -3.21 0.46; O 127: 0.26 -3.62 1.21; Zn 60: 1.79 1.90 -4.70; Zn 39: -2.19 -2.54 -2.01", "about_this_form": ["A wider search in r²SCAN has since found a lower form at this site and charge.", "Its H is bonded as at charge +1, and metals nearby trap the two further electrons. Except in Ga-rich films with no In, such forms nearly always lie over their site's form at +1 in HSE06, even with the Fermi level at the conduction edge."], "atoms": [{"line": "O 1s of atom 113", "is": "the most changed O within 4 Å", "neighbours_(and_how_many_O_each_metal_has)": "Ga at 1.80 Å (4 O), Ga at 1.89 Å (5 O), Ga at 1.94 Å (3 O)", "from_the_defect_Å": 3.1, "in_the_perfect_film": "Ga at 1.81 Å (4 O), Ga at 1.85 Å (4 O), Ga at 1.93 Å (5 O)", "moved_from_there_Å": 0.11, "initial-state_shift_in_r²SCAN_eV": -0.85, "of_which_the_change_from_the_perfect_film_eV": -0.41, "shift_with_the_hole_eV": {"r²SCAN": -0.68, "LAK": -0.7, "HSE06": -0.7}}, {"line": "Zn 2p of atom 45", "is": "the nearest metal to an H on metal", "neighbours": "O at 1.95, 1.96 and 2.15 Å; H at 1.64 Å; nearest metal Ga at 2.81 Å", "from_the_defect_Å": 1.64, "in_the_perfect_film": "O at 1.92, 1.95, 1.98 and 2.46 Å; nearest metal Ga at 2.88 Å", "moved_from_there_Å": 0.42, "initial-state_shift_in_r²SCAN_eV": 0.08, "of_which_the_change_from_the_perfect_film_eV": -0.28, "shift_with_the_hole_eV": {"r²SCAN": -0.26, "LAK": -0.25, "HSE06": -0.3}}, {"line": "Zn 2p of atom 56", "is": "a metal with a share of the trapped electrons", "neighbours": "O at 1.87, 1.91 and 2.28 Å; nearest metal Ga at 2.51 Å", "from_the_defect_Å": 1.9, "in_the_perfect_film": "O at 1.84, 1.92, 2.03 and 2.18 Å; nearest metal Zn at 2.84 Å", "moved_from_there_Å": 0.2, "s_electrons_gained_in_r²SCAN": 0.05, "initial-state_shift_in_r²SCAN_eV": 0.51, "of_which_the_change_from_the_perfect_film_eV": 0.64, "shift_with_the_hole_eV": {"r²SCAN": -0.19, "LAK": -0.24, "HSE06": -0.23}}, {"line": "Ga 2p of atom 29", "is": "a metal with a share of the trapped electrons", "neighbours": "O at 1.83, 1.85 and 1.92 Å; nearest metal Zn at 2.51 Å", "from_the_defect_Å": 1.6, "in_the_perfect_film": "O at 1.81, 1.81, 1.89 and 1.89 Å; nearest metal Zn at 2.87 Å", "moved_from_there_Å": 0.33, "s_electrons_gained_in_r²SCAN": 0.05, "initial-state_shift_in_r²SCAN_eV": 0.09, "of_which_the_change_from_the_perfect_film_eV": 0.03, "shift_with_the_hole_eV": {"r²SCAN": -0.37, "LAK": -0.39, "HSE06": -0.38}}], "other_atoms_within_4_Å": {"columns": "the atom (and its neighbours), its distance from the defect in Å, its initial-state shift in r²SCAN, and the change in that from the perfect film, in eV", "rows": ["Ga 15 (3 O and 1 H, was 4 O) 1.49 -0.08 0.12", "O 132 (Ga2Zn) 2.53 -0.10 -0.11", "O 77 (GaZn2) 2.60 -0.47 -0.34", "O 119 (Ga2Zn) 2.69 -0.70 -0.30", "O 151 (GaZn2) 2.76 -0.51 -0.35", "O 130 (GaZn3) 2.82 0.08 -0.12", "O 134 (Ga2Zn) 2.86 -0.21 -0.06", "O 145 (GaZn3) 2.88 0.42 -0.38", "O 107 (Ga2Zn) 2.88 -0.20 -0.20", "Zn 59 (4 O) 2.90 -0.04 -0.26", "O 157 (Ga2Zn) 3.04 0.09 -0.01", "Zn 50 (4 O) 3.14 0.16 0.00", "Ga 27 (4 O) 3.16 -0.15 -0.05", "O 106 (Zn3) 3.20 -0.99 0.09", "O 76 (GaZn2) 3.42 -0.63 -0.21", "Zn 41 (4 O) 3.60 0.00 0.01", "Zn 36 (4 O) 3.65 -0.11 0.22", "O 125 (GaZn2) 3.70 0.23 0.05", "Ga 24 (4 O) 3.73 -0.43 -0.12", "Ga 31 (4 O) 3.78 0.38 0.07", "O 127 (GaZn3) 3.82 0.33 -0.02", "Zn 60 (4 O) 3.84 -0.03 -0.09", "Zn 39 (5 O) 3.91 -0.17 -0.12"]}, "initial-state_shifts_in_r²SCAN_of_the_cell's_89_O": {"mean_change_from_the_perfect_film_of_the_14_within_4_Å_eV": -0.17, "greatest_eV": {"here": 0.77, "at_the_same_sites_in_the_perfect_film": 0.8}, "number_over_+0.8_eV": {"here": 0, "at_the_same_sites_in_the_perfect_film": 1}}, "rough_addition_to_the_shifts_beside_the_defect_if_it_were_alone,_with_no_background_or_free_carriers,_as_a_point_charge_in_the_film's_calculated_static_permittivity_eV": -0.25, "mean_seconds_for_one_hole_on_16_vCPUs,_with_the_last_two_starting_from_r²SCAN's_orbitals": {"the start in PBEsol": 309, "r²SCAN": 388, "LAK": 432, "HSE06": 3302}, "run_times": ["r²SCAN ground state, with core levels and field gradients, in VASP, 2 runs (162 atoms): 534 to 800 s each on 16 vCPUs (AMD EPYC).", "single points with a core hole in r²SCAN, then LAK, then HSE06, in VASP, 4 runs (162 atoms): 3,411 to 5,369 s each on 16 vCPUs (AMD EPYC).", "LAK ground state, with core levels and field gradients, in VASP (162 atoms): 518 s on 16 vCPUs (Intel Xeon).", "HSE06 ground state, with core levels and field gradients, in VASP (162 atoms): 3,293 s on 16 vCPUs (AMD EPYC)."]}